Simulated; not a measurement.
{"formula": "KNiIrBr6", "space_group": "P312", "property": "effective masses", "method": {"name": "r²SCAN+U+rVV10 without spin–orbit coupling or phonons, as the bare bands' conductivity masses, averaged over each edge's carriers at 300 K", "program": "The DFT code and BoltzTraP2 26.3.1"}, "notes": ["A carrier's mass is the harmonic mean over directions.", "The distance to the next band is the least at one k-point, among the states within 0.1 eV of the edge.", "A density-of-states mass is that of one band with both spins which would hold as many carriers.", "Spin–orbit coupling on its heavy atoms can change the masses markedly.", "The moments are held in their order, which a real crystal may have lost at 300 K. Another order, even of nearly the same energy, can halve or double a heavy mass.", "These masses can depend strongly on the U, and with the same U two codes differed by a quarter in one of our tests. Real carriers in such a crystal may hop as small polarons, which are left out.", "The remaining notes are on the crystal's structure and ground state.", "In our tests on five chlorides and bromides, the gap in r²SCAN with a U was up to 1.5 eV too narrow.", "With spin–orbit coupling a gap in r²SCAN+U+rVV10 is usually too narrow, so it needn't be nearer the real one than the gap without.", "r²SCAN+U+rVV10 can choose the wrong magnetic order, or give one to a crystal that really has none."], "caution": "Some of these results are doubtful; see the notes after them.", "values": {"electron_mass_mₑ": 7.1, "electron_masses_by_direction_mₑ": {"in the ab plane": 9.9, "along c": 4.5}, "electron_density_of_states_mass_mₑ": 6.6, "effective_density_of_conduction_states_at_300_K_per_cm3": 4.2e+20, "conduction_bottom_at": "L", "distance_to_the_next_conduction_band_of_its_spin_eV": 0.0, "distance_to_the_conduction_bottom_of_the_other_spin_eV": 0.2, "hole_mass_mₑ": 5.4, "hole_masses_by_direction_mₑ": {"in the ab plane": 6.2, "along c": 4.2}, "hole_density_of_states_mass_mₑ": 7.0, "effective_density_of_valence_states_at_300_K_per_cm3": 4.7e+20, "valence_top_at": "M", "distance_to_the_next_valence_band_of_its_spin_eV": 0.01, "distance_to_the_valence_top_of_the_other_spin_eV": 0.01}, "structure": {"cell": {"a": 6.502, "c": 7.226}, "sites": [["K", "1a", 0, 0, 0], ["Ni", "1d", "1/3", "2/3", 0.5], ["Ir", "1f", "2/3", "1/3", 0.5], ["Br", "6l", 0.3652, 0.0069, 0.3032]], "relaxed_in": "r²SCAN+U+rVV10 (U = 2.4 eV on Ni)", "starting_structure": "a calculated one from the Alexandria database"}, "ground_state": {"method": "r²SCAN+U+rVV10", "program": "dft", "energy_above_hull_meV_per_atom": 39, "magnetic_order": "ferromagnetic", "kind_of_order_is_decided_in_this_method": false}, "notes_on_the_results": {"notes": ["The remaining notes are on the crystal's structure and ground state.", "The magnetic order is undecided, since the lowest states are too close to rank with confidence.", "The gap depends on the order: in r²SCAN+U+rVV10 and on the same k-points, another state, with opposed spins and no net moment, has a gap that is 0.06 eV wider."], "on_the_method": {"known_error": "We have no test on magnets or on bands as narrow as its electrons' and holes', whose masses depend strongly on the functional and the U, and whose real carriers often hop as small polarons."}}, "run_times": {"this_property": ["r²SCAN+U+rVV10 single point with band energies, 5 runs (9 atoms, 192 k-points, spin-polarised): from 20 s (bands at 40 k-points) to 53 s (bands at 320 k-points) on 16 vCPUs, summing to 2.4 min.", "BoltzTraP2, band interpolation and Boltzmann transport (9 atoms, 12 bands, 233 irreducible k-points): 7 s on 4 vCPUs (AMD EPYC).", "Together these used 38 vCPU-minutes."]}}